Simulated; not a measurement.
{"formula": "KZn(CO3)F", "space_group": "P-6c2", "property": "Pockels effect", "method": {"name": "r²SCAN perturbation theory for χ⁽²⁾, the Raman tensors, the Born charges and the vibrations at Γ, in a clamped cell at 0 K and at low optical frequency", "program": "The DFT code, with our own scripts for combining those by Veithen, Gonze and Ghosez's formula", "known_error": "In our tests on ten bulk crystals with gaps over 1.5 eV in r²SCAN, a main entry was typically 16% from the measured one and 0.6 to 1.3 times it, but three or four times off against films of AlN and GaN, and other entries were rougher."}, "notes": ["r is in Voigt's notation, with x along a and z along c. Symmetry gives the entries that aren't listed, and all change sign in the inverted crystal.", "Each largest value is over all polarisations of the light and directions of the field. The field's sense, which isn't given, is the one that makes r positive, and its parts' signs follow that.", "A field E changes the refractive index n by −n³rE/2.", "r²SCAN can make the gap of an oxide of Zn far too narrow and the electrons' response too large, as in our tests it made ZnO's d₃₃ three times what Zu et al. (arXiv:2304.14532) measured.", "The remaining notes are on the crystal's structure and ground state.", "The gap in r²SCAN is typically 20 to 30% too narrow, by our tests."], "values": {"largest_r_pm_per_V": 0.98, "largest_n3r_pm_per_V": 4.11, "largest_n3r_over_the_permittivity_along_the_field_pm_per_V": 0.64, "of_the_largest_r": {"light_polarised": "along a", "field": "at θ = 90° from z and φ = 90° from x", "electrons_part_pm_per_V": 0.59, "ions_part_pm_per_V": 0.39, "clamped_permittivity_along_the_field": 6.46, "vibrations_that_give_most": [{"frequency_cm-1": 173, "part_pm_per_V": 0.34, "kinetic_energy": "80% on F and 12% on Zn"}, {"frequency_cm-1": 137, "part_pm_per_V": 0.05, "kinetic_energy": "77% on K"}]}, "r_pm_per_V": {"r22": -0.98}, "electrons_parts_pm_per_V": {"r22": -0.59}, "ions_parts_pm_per_V": {"r22": -0.39}, "refractive_indices_for_light_polarised": {"across c": 1.613, "along c": 1.487}}, "structure": {"cell": {"a": 5.003, "c": 8.368}, "sites": [["K", "2a", 0, 0, 0], ["Zn", "2d", "1/3", "2/3", 0.25], ["C", "2f", "2/3", "1/3", 0.25], ["O", "6k", 0.3971, 0.0918, 0.25], ["F", "2c", "1/3", "2/3", 0]], "relaxed_in": "r²SCAN", "starting_structure": "a measured one from the Crystallography Open Database"}, "ground_state": {"method": "r²SCAN", "program": "dft", "energy_above_hull_meV_per_atom": 0, "magnetic_order": "none"}, "notes_on_the_results": {"notes": ["The electrons' response keeps r²SCAN's own gap, which is about 4.9 eV on its k-mesh, though a mesh can miss the band edges. The cell is clamped, as above its acoustic resonances, so the part that a piezoelectric strain adds is left out.", "The product n³r is largest for about the same light and field as r.", "The ratio of n³r to the clamped permittivity along the field is largest for about the same light and field as r."]}, "run_times": {"this_property": ["r²SCAN DFPT Raman tensors and χ⁽²⁾ with their ground state (14 atoms, 18 k-points, 75-point k-mesh for the density and further k-points of its own for the field's response): 22 s on 16 vCPUs (AMD EPYC).", "r²SCAN DFPT Γ-point phonons, permittivity and Born charges with their ground state (14 atoms, 75 k-points, further k-points of its own for the field's response): 24 s on 16 vCPUs (AMD EPYC).", "Together these used 12 vCPU-minutes."]}}